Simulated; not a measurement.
{"formula": "Ca2MgNi16", "space_group": "R3m", "property": "relaxed structure and formation energy", "method": {"name": "r²SCAN", "program": "dft", "known_error": "On magnetic metals in our tests, it missed measured formation enthalpies by 0.08 eV per atom and volumes by 2% on average. Its competing phases and elements may have used any of our builds. Put on one zero, their energies agreed within 0.13 meV per atom in nine of ten, but about one magnetic run in fifty ended in another state."}, "notes": ["A learned potential took the relaxation's first steps, and DFT finished it. No distortion of lower symmetry was looked for, except any that an order of spins or orbitals brings, so the crystal may be unstable against one.", "The hull is built from a list of measured and predicted phases of these elements, in the same method. Most of those were relaxed by a learned potential and then loosely by DFT, which in a few left the potential's cell as it was.", "In our tests the cohesive energies of 22 transition metals missed by 0.4 eV per atom on average, and a compound carries its elements' errors in proportion.", "The states at the Fermi level are averaged over about 0.1 eV.", "A label such as Ca1 counts that element's sites, in the structure's order.", "The formation energy is relative to fcc Ca, hcp Mg and ferromagnetic fcc Ni.", "Our list of phases has no other structure of this formula, so none was compared.", "r²SCAN can give a metal moments that are too large, or that the real one lacks, and can choose the wrong order."], "structure": {"cell": {"a": 8.312, "c": 11.999}, "sites": [["Ca", "3a", 0, 0, 0], ["Ca", "3a", 0, 0, 0.3068], ["Mg", "3a", 0, 0, 0.5603], ["Ni", "3a", 0, 0, 0.7592], ["Ni", "9b", 0.1646, 0.8354, 0.8354], ["Ni", "9b", 0.1665, 0.8335, 0.1454], ["Ni", "9b", 0.1702, 0.8298, 0.4906], ["Ni", "18c", 0.0385, 0.372, 0.3243]], "relaxed_in": "r²SCAN", "before_relaxation": {"source": "a calculated one from the Alexandria database", "space_group": "R3m", "cell": {"a": 8.391, "c": 12.133}, "sites": [["Ca", "3a", 0, 0, 0], ["Ca", "3a", 0, 0, 0.3075], ["Mg", "3a", 0, 0, 0.5618], ["Ni", "3a", 0, 0, 0.761], ["Ni", "9b", 0.1646, 0.8354, 0.835], ["Ni", "9b", 0.1664, 0.8336, 0.1451], ["Ni", "9b", 0.17, 0.83, 0.4904], ["Ni", "18c", 0.0374, 0.3704, 0.3239]]}}, "values": {"formation_energy_eV_per_atom": -0.061, "energy_above_hull_meV_per_atom": 16, "cohesive_energy_eV_per_atom": 4.29, "band_gap_eV": 0.0, "states_at_fermi_level_per_eV_per_atom": 0.99, "unenhanced_sommerfeld_coefficient_mJ_per_K2_per_mol_of_atoms": 2.33, "density_g_per_cm3": 7.24, "volume_Å3_per_atom": 12.6, "magnetic_order": "ferromagnetic", "kind_of_order_is_decided_in_this_method": true, "net_moment_μB_per_formula_unit": 8.71, "dimensions_of_bonding": 3, "is_polar": true, "nearest_neighbours_Å": {"Ni–Ni": 2.35, "Mg–Ni": 2.39, "Ca–Ni": 2.89}, "neighbours": {"Ca1": "19 Ni at 2.89 to 3.16 Å", "Ca2": "18 Ni at 2.94 to 3.30 Å and 1 Mg at 3.04 Å", "Mg": "13 Ni (1 at 2.39, 6 at 2.59 and 6 at 2.71 Å) and 1 Ca at 3.04 Å", "Ni1": "1 Mg at 2.39 Å, 12 Ni (3 at 2.47, 3 at 2.54 and 6 at 2.74 Å) and 1 Ca at 2.89 Å", "Ni2": "9 Ni at 2.36 to 2.54 Å and 3 Ca (1 at 2.94, 1 at 3.08 and 1 at 3.16 Å) [distorted icosahedron]", "Ni3": "8 Ni (4 at 2.43, 2 at 2.49 and 2 at 2.52 Å), 1 Mg at 2.59 Å and 3 Ca (1 at 2.96, 1 at 3.08 and 1 at 3.17 Å) [distorted icosahedron]", "Ni4": "9 Ni at 2.35 to 2.47 Å, 1 Mg at 2.59 Å and 2 Ca at 3.16 and 3.30 Å [icosahedron]", "Ni5": "9 Ni at 2.35 to 2.74 Å, 1 Mg at 2.71 Å and 2 Ca at 2.95 Å [distorted icosahedron]"}, "shortest_distances_of_other_pairs_Å": {"Ca–Ca": 3.68}, "lowest_mixture_of_other_formulas": [{"formula": "Ca2Ni7", "space_group": "R-3m", "share_of_atoms": 0.355, "formation_energy_eV_per_atom": -0.105, "structure_is_from": "the Materials Project"}, {"formula": "Ni", "share_of_atoms": 0.329}, {"formula": "CaMg2Ni9", "space_group": "R-3m", "share_of_atoms": 0.316, "formation_energy_eV_per_atom": -0.126, "structure_is_from": "the Materials Project"}], "energy_above_that_mixture_meV_per_atom": 16}, "notes_on_the_results": {"notes": ["The relaxed crystal is itself among the listed phases, one from Alexandria."]}, "run_times": {"relaxation_and_ground_state": ["The learned potential PET-OMat, first guess at the structure, which DFT may not use (19 atoms): 10 s on 4 vCPUs (AMD EPYC).", "r²SCAN single point, 2 runs (19 atoms): 47 s (175 k-points, light settings) and 59 s (50 k-points, spin-polarised) on 4 vCPUs (Intel Xeon).", "r²SCAN single point, 12 runs (19 atoms): from 18 s (500 k-points) to 66 s (175 k-points, spin-polarised, light settings) on 16 vCPUs, summing to 7.2 min.", "r²SCAN relaxation, 2 runs (19 atoms, 175 k-points, 5 steps): 19 s and 34 s (spin-polarised) on 16 vCPUs.", "r²SCAN single point with band energies (19 atoms, 500 k-points, bands at 110 k-points, spin-polarised): 2.5 min on 16 vCPUs (Intel Xeon).", "Together these used 2.9 vCPU-hours."]}}